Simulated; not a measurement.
{"formula": "La2RhB10", "space_group": "Pbam", "property": "optical response and colour of a metal", "method": {"name": "r²SCAN", "program": "dft", "known_error": "In our tests on 21 metals, its reflectance near 633 nm missed the measured one by 4 percentage points in the median, but by 19 to 28 in copper, TiN and AuAl₂, and in an earlier test by 38 in VN."}, "notes": ["The spectrum is that of independent particles, without local fields or spin–orbit coupling. The free electrons' damping isn't calculated, but taken as 0.1 eV. The transitions between bands are smeared by 0.1 eV, and their lifetimes, which would smooth peaks and dips, are left out.", "A reflectance is a flat surface's at normal incidence, and the colour is that of its mirror reflection in daylight. They and ε are means over polarisations. The film is free-standing and has that mean ε, and the sunlight is AM1.5G. The sphere is far smaller than the wavelength, and a value for a range is a mean over photon energy.", "r²SCAN misplaces the f levels of La, so the transitions from or to them are unreliable.", "The lowest plasmon is taken as the first energy at which ε₁ rises through zero with an ε₂ under 2, or under 5 if that zero is sharp. The strongest peak of energy loss can lie far higher. Over 8 eV ε₁ often grazes zero, so the plasmon can be many eV wide, and another zero could have counted. Its energy hasn't been tested against measurement."], "values": {"unscreened_plasma_energy_of_free_electrons_eV": 2.97, "least_unscreened_plasma_energy_over_polarisations_eV": 2.63, "polarisation_of_plasmon_and_onset": "along c", "lowest_plasmon_eV": 16.82, "interband_onset_eV": null, "reflectance_percent": {"450 nm": 35, "550 nm": 39, "633 nm": 42, "650 nm": 43}, "permittivity_at_633_nm": {"ε1": 5.7, "ε2": 14}, "interband_ε2": {"0.5 eV": 17, "0.75 eV": 14, "1 eV": 12, "1.25 eV": 12, "1.5 eV": 14, "2 eV": 13, "3 eV": 9.8, "5 eV": 8.0}, "colour_CIELAB": {"L*": 69, "a*": 2, "b*": 4, "C*": 5}, "sunlight_absorbed_by_an_opaque_piece_percent": 58, "daylight_through_a_10_nm_film_percent": 36, "width_of_hyperbolic_range_eV": 0.0, "absorption_of_a_small_sphere_in_water_um2_per_um3": {"400 to 700 nm": 14, "700 to 1350 nm": 6.2}, "mean_interband_ε2_from_800_to_2500_nm": 13}, "structure": {"cell": {"a": 5.774, "b": 11.515, "c": 4.241}, "sites": [["La", "4g", 0.2072, 0.3655, 0], ["Rh", "2b", 0, 0, 0.5], ["B", "4h", 0.0561, 0.1923, 0.5], ["B", "4h", 0.1197, 0.5436, 0.5], ["B", "4h", 0.139, 0.6969, 0.5], ["B", "8i", 0.2168, 0.1175, 0.2009]], "relaxed_in": "r²SCAN", "starting_structure": "a guess, made by putting other elements into another crystal's structure, and relaxing or resizing it with learned potentials"}, "ground_state": {"method": "r²SCAN", "program": "dft", "energy_above_hull_meV_per_atom": 0, "magnetic_order": "none"}, "notes_on_the_results": {"notes": ["The free electrons' plasma energy is 2.97 eV (2.6 along a, 2.7 along b and 3.5 along c). The plasmon is given for light polarised along c, where the crystal conducts best. That polarisation's ε₁ first rises through zero at 1.01 eV, but with an ε₂ of 8.8 that is too damped to count as a plasmon. The lowest zero that is sharp, or has little loss, is the plasmon at 16.82 eV.", "Up to 8 eV, the mean ε₂ of the transitions between bands has a local peak of 15 at 1.7 eV. For light polarised along c, the ε₂ of the transitions between bands is already over 1 at 0.3 eV, the lowest energy that is looked at, so no onset is given. A clear window, in which it stays under 1 just above the plasmon, is looked for only where the plasmon lies under 5 eV.", "At 633 nm, by axis, ε is 5.3 + 16i along a, 5.1 + 15i along b and 6.6 + 10i along c. Depending on the polarisation, it reflects 46% along a, 44% along b and 36% along c, a contrast of 10 points.", "The absorption of a small sphere of it in water has no strong, clear peak between 0.5 and 5 eV, but rises to 43 μm² per μm³ by 5 eV. The sphere's plasmon needs ε₁ near −3.5 and a small ε₂.", "From 7.40 eV to 8 eV, the highest that is looked at, ε₁ is negative for one polarisation and positive for another, and that is the widest of several such stretches. But to count as hyperbolic it has to be larger in size than ε₂ in both, and no such range is 0.05 eV wide. Within that stretch it comes nearest at 7.73 eV, where ε is −0.72 + 6.5i along a, 0.44 + 6.4i along b and 0.91 + 8.0i along c."]}, "run_times": {"this_property": ["r²SCAN single point with independent-particle optics (26 atoms, 216 k-points, 151 empty bands, k·p interpolation between the k-points): 22 min on 16 vCPUs (AMD EPYC)."]}}